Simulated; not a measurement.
{"formula": "Na3LaU2N6", "space_group": "C2/m", "property": "orbital make-up of the electronic states", "method": {"name": "r²SCAN, with Löwdin's projections of the states", "program": "our DFT code", "known_error": "In our tests on 61 crystals, our DFT code and VASP agreed within 0.05 eV on a centre and 1 point on a share nine times in ten, but another choice of orbitals often changes a share by 10 to 60% of itself, and typically moves a centre by 0.1 eV, or by 0.3 for an early metal's d and 0.7 for a metal's p."}, "notes": ["Our DFT code projects the states on free atoms' orbitals, made orthogonal by Löwdin's method, and our own script averages over energy, so counts and shares are approximate.", "A shell's centre is the mean energy of the middle 80% of its filled states, over all its element's atoms, and its marks are the means around their 10% and 90% points. Its count includes its share of the bonds, so a formally empty shell has one too.", "What a shell has below the lowest energy that is counted, as in the 2s bands of N, O and F, is left out, so its count can be short.", "Energies are from the valence-band top, and states are counted down to −12 eV. A shell may have gaps between its marks, so its centre is a mean and needn't be a level. Weight in a distant band can pull a mark far out, and the centre too.", "In reality the 5f states of U are much changed by spin–orbit coupling and by correlation, which are left out, so their figures are only a rough guide.", "The shares of the highest filled and the lowest empty state are means over any states that are degenerate with them. Those within 0.3 eV can differ, since a flatter band nearby can outweigh that state.", "The rest of the states lies in shells that aren't named, such as most elements' outer s, or in no orbital, as between the atoms. Most metals' empty p shells aren't projected on, so their neighbours' counts and shares take in part of that weight.", "The d shells of La and U are wide enough to take in part of the neighbours' states, so their weight in the filled states can be too high.", "The f shell of La is empty in the free atom, so its count is mixed in from other states, and its weight in the filled states depends much on the projection.", "The remaining notes are on the crystal's structure and ground state.", "In our tests against measurement, r²SCAN bound U₂N₃ too strongly, by 0.12 to 0.15 eV per atom, though it had UN's formation energy right.", "With spin–orbit coupling a gap in r²SCAN is usually too narrow, so it needn't be nearer the real one than the gap without."], "structure": {"cell": {"a": 15.347, "b": 3.588, "c": 6.962, "beta": 101.88}, "sites": [["Na", "2a", 0, 0, 0], ["Na", "4i", 0.3257, 0, 0.6605], ["La", "2c", 0, 0, 0.5], ["U", "4i", 0.331, 0, 0.1649], ["N", "4i", 0.1644, 0, 0.6401], ["N", "4i", 0.1898, 0, 0.057], ["N", "4i", 0.4648, 0, 0.2397]], "relaxed_in": "r²SCAN", "starting_structure": "a calculated one from the Alexandria database"}, "values": {"filled_shells": {"La 5d": {"electrons_per_atom": 1.5, "centre_eV": -2.32, "lower_mark_eV": -6.4, "upper_mark_eV": -1.1}, "La 4f": {"electrons_per_atom": 0.3, "centre_eV": -1.45, "lower_mark_eV": -5.0, "upper_mark_eV": -0.4}, "U 6d": {"electrons_per_atom": 2.0, "centre_eV": -3.06, "lower_mark_eV": -5.7, "upper_mark_eV": -1.5}, "U 5f": {"electrons_per_atom": 2.6, "centre_eV": -1.69, "lower_mark_eV": -3.4, "upper_mark_eV": -0.8}, "N 2p": {"electrons_per_atom": 3.9, "centre_eV": -2.14, "lower_mark_eV": -3.6, "upper_mark_eV": -0.8}}, "shares_within_0.3_eV_of_the_valence_band_top_percent": {"N 2p": 72, "U 5f": 13, "La 4f": 3, "U 6d": 1, "La 5d": 1, "the rest": 10}, "shares_within_0.3_eV_of_the_conduction_band_bottom_percent": {"U 5f": 92, "La 5d": 3, "N 2p": 2, "U 6d": 1, "the rest": 2}, "shares_of_the_highest_filled_state_percent": {"N 2p": 68, "U 5f": 17, "La 4f": 2, "the rest": 12}, "shares_of_the_lowest_empty_state_percent": {"U 5f": 92, "La 5d": 4, "N 2p": 1, "the rest": 2}}, "ground_state": {"method": "r²SCAN", "program": "our DFT code", "energy_above_hull_meV_per_atom": 0, "magnetic_order": "none"}, "notes_on_the_results": {"notes": ["The remaining notes are on the crystal's structure and ground state.", "At its size, the gap in r²SCAN is typically 20 to 40% too narrow, by our tests, and can be under half the real one."]}, "run_times": {"this_property": ["Our DFT code, r²SCAN single point with density of states (12 atoms, 196 k-points, 2,048-point k-mesh for the density of states): 29 s on 16 vCPUs (AMD EPYC)."]}}